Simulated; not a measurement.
{"formula": "Ba3InSe4Br", "space_group": "I4/mcm", "property": "effective masses", "method": {"name": "r²SCAN+rVV10 without spin–orbit coupling or phonons, as the bare bands' conductivity masses, averaged over each edge's carriers at 300 K", "program": "The DFT code and BoltzTraP2 26.3.1", "known_error": "In our tests against HSE06 with spin–orbit coupling, r²SCAN's mean masses were 8% off for the electrons of 12 semiconductors and 13% off for the holes of nine, which were mostly too light."}, "notes": ["A carrier's mass is the harmonic mean over directions.", "The distance to the next band is the least at one k-point, among the states within 0.1 eV of the edge.", "Spin–orbit coupling on its heavy atoms can change the masses markedly.", "Coordinates of k are in the reciprocal axes of the conventional cell.", "The remaining notes are on the crystal's structure and ground state.", "The gap in r²SCAN+rVV10 is typically 20 to 30% too narrow, by our tests."], "structure": {"cell": {"a": 8.663, "c": 14.992}, "sites": [["Ba", "4a", 0, 0, 0.25], ["Ba", "8h", 0.1506, 0.6506, 0], ["In", "4b", 0, 0.5, 0.25], ["Se", "16l", 0.1614, 0.6614, 0.3578], ["Br", "4c", 0, 0, 0]], "relaxed_in": "r²SCAN+rVV10", "starting_structure": "a calculated one from the Open Quantum Materials Database"}, "values": {"electron_mass_mₑ": 0.47, "electron_masses_by_direction_mₑ": {"in the ab plane": 0.49, "along c": 0.44}, "electron_density_of_states_mass_mₑ": 0.46, "effective_density_of_conduction_states_at_300_K_per_cm3": 7.8e+18, "conduction_bottom_at": "zone-boundary point k = (0, 0, 1)", "distance_to_the_next_conduction_band_eV": 0.4, "hole_mass_mₑ": 0.83, "hole_masses_by_direction_mₑ": {"in the ab plane": 1.6, "along c": 0.42}, "hole_density_of_states_mass_mₑ": 0.91, "effective_density_of_valence_states_at_300_K_per_cm3": 2.2e+19, "valence_top_at": "Γ", "distance_to_the_next_valence_band_eV": 0.07}, "ground_state": {"method": "r²SCAN+rVV10", "program": "dft", "energy_above_hull_meV_per_atom": 0, "magnetic_order": "none"}, "run_times": {"this_property": ["r²SCAN+rVV10 single point with band energies, 6 runs (18 atoms, 16 k-points): from 12 s (bands at 18 k-points) to 68 s (bands at 320 k-points) on 16 vCPUs (AMD EPYC), summing to 4.0 min.", "BoltzTraP2, band interpolation and Boltzmann transport (18 atoms, 6 bands, 334 irreducible k-points): 8 s on 4 vCPUs (Intel Xeon).", "Together these used 65 vCPU-minutes."]}}